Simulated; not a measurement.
{"formula": "Zn0.5Fe0.5V2O4", "space_group": "I4_1/a", "property": "random alloy", "of": {"alloy": "Zn1-xFexV2O4", "x": 0.5}, "method": {"name": "r²SCAN+U (U = 2.5 eV on Fe and 1 eV on V) on a special quasirandom cell of 112 atoms, at 0 K and without the entropy of mixing; the gap is HSE06's without spin–orbit coupling, from that cell's highest filled level to its lowest empty one", "program": "The DFT code, and icet 4.0 for the arrangement", "known_error": "In our tests on 44 magnetic insulators of 3d metals, HSE06 missed the measured gap, mostly an edge of absorption, by 0.7 eV on average, and was usually too wide."}, "notes": ["The gap is that of one small arrangement, whose outermost levels may lie on a few atoms, so it can differ in a larger cell.", "In our tests two codes' mixing energies differed by up to 1.3 meV per atom, which here would be 0.04 eV in the interaction parameter.", "r²SCAN+U can choose the wrong magnetic order for an end member, or give one to a crystal that really has none.", "The distances are means over each shared site's 4 nearest atoms.", "The formation energy is relative to hcp Zn, Fe's fitted energy, V's fitted energy and O₂'s fitted energy."], "values": {"band_gap_eV": 2.18, "mixing_energy_meV_per_atom": 2.5, "interaction_parameter_eV_per_shared_site": 0.071, "formation_energy_eV_per_atom": -2.292, "net_spin_moment_μB_per_atom": null, "mean_sizes_of_spin_moments_in_atomic_spheres_μB": {"Fe": 3.33, "V": 1.5}, "density_g_per_cm3": 5.0, "volume_Å3_per_atom": 10.75, "volume_above_vegards_law_percent": 0.1, "mean_nearest_neighbour_distances_Å": {"Zn–O": 1.97, "Fe–O": 2.0}}, "structure": {"origin_choice": 2, "cell": {"a": 6.019, "c": 8.309}, "sites": [[{"Zn": 0.5, "Fe": 0.5}, "4a", 0, 0.25, 0.125], ["V", "8d", 0, 0, 0.5], ["O", "16f", 0.0078, 0.0224, 0.7405]], "relaxed_in": "r²SCAN+U", "starting_structure": "one between the relaxed ZnV2O4 and FeV2O4, both begun in the structure of ZnV2O4, which is a measured one from the Crystallography Open Database"}, "ground_state": {"method": "r²SCAN+U", "program": "dft", "energy_above_hull_meV_per_atom": 3}, "notes_on_the_results": {"notes": ["The cell's spins were started in the antiferromagnetic order that was found for ZnV2O4, with its ions' orbitals filled as in the end members. Another cell, which was started in FeV2O4's order, gave a mixing energy of 4.0 meV per atom, at x = 0.5. No other start was tried, so a lower state may exist, and a real alloy's spins may be disordered. The mixing energy is taken from each end member's own lowest state, which for FeV2O4 is ferrimagnetic.", "ZnV2O4 has no spin on some or all of the sites of Fe, whose spins were started all parallel, which needn't be their own order.", "The structure is the supercell's average, in ZnV2O4's symmetry, and the atoms lie up to 0.04 Å from its sites. A learned potential took the relaxation's first steps, and DFT finished it.", "The cell's net moment of 0.29 μB per atom doesn't count as a value, since it may depend on this one arrangement, and on how its spins were started."]}, "run_times": {"this_property": ["r²SCAN+U single point (14 atoms, 4×4×4 k-mesh, spin-polarised): 6 s on 4 vCPUs (AMD EPYC 9R45).", "r²SCAN+U search for the lowest filling of the orbitals, 5 runs (spin-polarised, light settings): from 15 s to 11 min (both of those: 28 atoms, 8 k-points) on 4 vCPUs, summing to 16 min.", "r²SCAN+U single point, 15 runs: from 5 s (14 atoms, 4×4×4 k-mesh, light settings) to 64 s (14 atoms, 4×4×4 k-mesh, spin-polarised) on 4 vCPUs, summing to 6.3 min.", "r²SCAN+U single point (28 atoms, 32 k-points, spin-polarised, light settings): 12 s on 16 vCPUs (AMD EPYC).", "r²SCAN+U relaxation, 3 runs (14 atoms, 5×5×5 k-mesh, spin-polarised): from 17 s (3 steps) to 49 s (10 steps) on 4 vCPUs (Intel Xeon), summing to 1.8 min.", "r²SCAN+U relaxation, 2 runs (spin-polarised, 2 steps): 4 s (14 atoms, 288 k-points) and 4 s (28 atoms, 150 k-points) on one H100 GPU.", "r²SCAN+U relaxation (28 atoms, 36 k-points, spin-polarised, 9 steps): 30 s on 16 vCPUs (Intel Xeon).", "r²SCAN+U single point with band energies, 3 runs (28 atoms, 150 k-points, spin-polarised): from 41 s (bands at 10 k-points) to 87 s (bands at 54 k-points) on 4 vCPUs (AMD EPYC 9R45), summing to 2.9 min.", "The learned potential PET-OMat, first guess at the structure, which DFT may not use (28 atoms): 11 s on 4 vCPUs (AMD EPYC).", "r²SCAN+U single point, 9 runs (28 atoms): from 18 s (3×3×3 k-mesh, spin-polarised, light settings) to 56 s (36 k-points, spin-polarised) on 4 vCPUs (AMD EPYC), summing to 4.8 min.", "r²SCAN+U single point, 38 runs (spin-polarised): from 15 s (14 atoms, 288 k-points) to 13 min (112 atoms, 48 k-points) on 16 vCPUs (AMD EPYC), summing to 43 min.", "r²SCAN+U relaxation, 6 runs (spin-polarised): from 41 s (28 atoms, 36 k-points, 8 steps) to 7.0 min (112 atoms, 12 k-points, 6 steps) on 16 vCPUs (AMD EPYC), summing to 17 min.", "r²SCAN+U single point with band energies, 5 runs (spin-polarised): from 15 s (14 atoms, 288 k-points, bands at 40 k-points) to 21 min (112 atoms, 48 k-points, bands at 48 k-points) on 16 vCPUs (AMD EPYC), summing to 36 min.", "The learned potential PET-OMat, relaxations of the shaken end members, with the choice of their supercell (112 atoms): 58 s on 4 vCPUs (Intel Xeon).", "icet and the learned potential PET-OMat, search for a special quasirandom structure, and its relaxation to start DFT from (112 atoms): 50 s on 4 vCPUs (Intel Xeon).", "HSE06 single point with band energies (112 atoms, 4 k-points, bands at 2 k-points, spin-polarised): 5.6 min on 32 vCPUs (AMD EPYC).", "Together these used 31 vCPU-hours and 8 s of an H100.", "Its runs, timed or not, include those on its pure end members."]}}